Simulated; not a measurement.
{"material": "amorphous SiO₂/largely crystalline HfO₂ with an oxide layer of 50% Mo and 50% Y", "family": "dipole layers between amorphous silica and largely crystalline hafnia", "design": {"dopant": "Y", "codopant": "Mo", "share": 50}, "added_cations_1e14_per_cm2": {"Mo": 3.63, "Y": 3.63}, "method": "Learned potentials made this structure. NEP89 quenched the two films, and PET-MAD relaxed them, and then, with every mass set to 25 u, melted the middle of the stack at 5000 K, held it at 3200 K for 4.5 ps, cooled it to 1400 K in 9 ps and then to 100 K, and relaxed it. r²SCAN at 500 eV (PAW, Γ point, dipole correction) then relaxed it for up to 12 steps, towards 0.12 eV/Å. Atoms tagged 0 stayed where the potentials put them, and those tagged 2 moved as one body. The undoped stacks' and crystalline oxides' values were calculated beforehand in the DFT code, with the same PAW files. A threshold shift is the vacuum step of a blank, which is the same stack with a layer of HfO₂, less this stack's.", "check_against_measurements": "This method missed its check: for six elements, differences between mean shifts were 0.32 V off, where 0.25 was allowed and predicting no change gives 0.44. That supports a large change's direction, and not its size. The other quantities are unchecked. No measured shift was compared for Mo. Measured with Y alone, in other stacks: −0.14 V for 0.1 nm of its oxide, and −0.22 V for 0.7 nm (Zheng et al., IEEE Transactions on Electron Devices, 2022).", "limits": "There is no silicon channel, gate metal or fixed charge, and the layer was put at the interface by hand. The potentials have no explicit long-range electrostatics. PET-MAD's energies favour large dipoles more than r²SCAN's do, so it probably exaggerates differences between layers. The slab's free faces can set its gap. The melt's height is fixed by an assumed volume for each oxide, which the added thickness mostly repeats.", "note": "This is one small glass. Its step scatters from glass to glass by 0.6 to 1.2 V, depending on the layer, so only the mean of many is a prediction. A state's shares are as the DFT code divides it among the atoms, and another division would give other shares.", "zero_of_the_shifts": "The blank only adds HfO₂ to HfO₂, which should shift nothing, yet its vacuum step lies 0.26 ± 0.05 V from that of the stack with no layer, for an unknown cause. So the zero of these shifts is unsure by about that much, and those from the blank were mostly more negative than the measured ones. This layer's mean shift is negative from the blank and positive from the stack with no layer, so the calculation doesn't show which way it moves a threshold.", "threshold_shift_of_all_cells_V": {"mean": -0.226, "standard_error": 0.074, "cells": 128, "mean_from_the_stack_with_no_layer": 0.039}, "r2SCAN": {"vacuum_step_hafnia_less_silica_eV": 0.206, "slab_gap_eV": 1.94, "highest_filled_state_shares": {"O": 0.95, "Si": 0.0, "Hf": 0.05, "Mo": 0.0, "Y": 0.0}, "lowest_empty_state_shares": {"O": 0.35, "Si": 0.0, "Hf": 0.02, "Mo": 0.61, "Y": 0.02}, "threshold_shift_V": -2.047, "largest_force_left_eV_per_angstrom": 0.114, "dopants": {"Mo": {"effective_coordination_number": 3.98, "oxygen_bond_angstrom": 1.792, "share_of_its_oxygens_on_Si": 0.06, "share_of_its_oxygens_on_Hf": 0.59}, "Y": {"effective_coordination_number": 6.03, "oxygen_bond_angstrom": 2.307, "share_of_its_oxygens_on_Si": 0.23, "share_of_its_oxygens_on_Hf": 0.68}}, "Si_O_Si_bridges": 46, "oxygens_on_one_Si": 4, "O_O_bonds": 0}, "structure_from_the_learned_potentials": {"cell_angstrom": [10.5, 10.5, 30.0], "elements": "O Si O Si O O Si Si O Si O Si O O O O Si O O O O Si Si O O O Si O O O O O Si O O O O Si O O O O Si O O Si Si Si O O O Si O O Si O O O O O O Si Si O O O O O Si Si Si Si O Hf O O Hf O O O Hf Hf O O O Hf O Hf O Hf O O Hf O O O O Hf O O O O O Hf Hf O O Hf Hf O O Hf Hf O Hf O O Hf O O O O O O O O Hf O Hf O Hf O O O O O O Hf O O O Hf Hf Hf O Mo O O O Mo O O Y O O Mo Y O O O Y O O O O O Mo O Y O", "tags": "00111000011111000101011110011001010101110110101111110011011000000000001111222222211212111121222212111111212122222222212111122221112212121111211111111111111111111111111111", "positions_angstrom": [[10.264, 2.8, 5.357], [2.263, 7.018, 6.902], [4.506, 5.012, 12.742], [6.752, 1.882, 11.683], [3.8, 8.167, 10.56], [3.798, 2.827, 8.146], [10.419, 5.594, 7.397], [8.931, 3.667, 5.866], [3.517, 6.931, 5.898], [5.006, 8.639, 11.504], [4.244, 1.0, 9.912], [3.47, 2.4, 9.65], [7.203, 5.473, 12.488], [5.928, 9.633, 10.656], [2.628, 7.058, 8.482], [5.298, 7.05, 7.722], [6.586, 6.3, 8.314], [8.283, 1.888, 12.229], [7.691, 7.498, 8.38], [8.602, 6.842, 10.68], [1.378, 5.684, 6.718], [9.563, 2.648, 11.577], [4.262, 0.479, 13.108], [9.395, 2.514, 9.959], [0.909, 10.277, 10.999], [4.754, 1.205, 6.205], [3.985, 2.627, 6.542], [6.782, 1.436, 10.118], [8.265, 5.393, 17.038], [5.816, 10.239, 8.176], [1.142, 0.468, 5.987], [4.341, 9.39, 12.795], [9.658, 3.0, 8.427], [2.835, 1.072, 12.374], [2.437, 2.69, 5.994], [1.997, 4.048, 12.617], [10.167, 6.987, 8.174], [7.102, 6.438, 11.202], [3.827, 3.562, 10.683], [5.698, 1.052, 12.606], [7.506, 3.908, 5.08], [1.17, 7.916, 10.316], [5.699, 0.338, 9.647], [3.308, 9.922, 7.297], [0.402, 1.894, 12.216], [5.055, 7.336, 6.135], [0.546, 9.306, 9.784], [9.032, 7.544, 9.252], [6.38, 5.814, 9.859], [6.196, 3.36, 11.741], [9.459, 9.052, 9.633], [3.242, 4.624, 11.766], [1.452, 8.335, 6.393], [1.031, 9.946, 8.394], [2.6, 7.219, 10.07], [1.934, 2.013, 10.019], [5.306, 8.948, 5.911], [2.704, 5.858, 10.889], [6.088, 7.522, 11.863], [5.923, 6.235, 5.27], [10.247, 4.506, 8.579], [1.723, 9.815, 6.972], [6.281, 4.722, 5.841], [6.855, 5.044, 7.33], [4.933, 3.802, 5.913], [8.547, 2.899, 7.249], [9.44, 5.187, 6.176], [0.447, 2.175, 7.842], [0.943, 2.064, 6.272], [4.836, 10.209, 6.87], [1.571, 1.168, 11.328], [6.025, 4.442, 12.915], [4.16, 5.255, 21.326], [0.435, 9.335, 19.412], [0.644, 6.45, 24.857], [0.638, 8.892, 24.919], [9.393, 2.504, 24.496], [2.389, 6.499, 22.898], [4.139, 6.449, 24.855], [2.39, 1.252, 22.914], [2.389, 7.745, 24.487], [2.329, 10.498, 17.191], [2.674, 5.753, 19.142], [9.39, 9.224, 23.105], [3.934, 1.031, 14.572], [5.892, 2.504, 24.496], [4.128, 0.557, 21.192], [6.086, 1.26, 20.799], [0.481, 7.875, 20.95], [4.167, 4.272, 19.577], [5.887, 6.503, 22.898], [1.919, 0.453, 19.06], [0.643, 5.086, 23.38], [2.39, 3.97, 23.099], [7.641, 8.892, 24.92], [0.641, 3.648, 24.915], [7.677, 0.121, 21.356], [9.39, 7.748, 24.489], [7.738, 2.56, 20.691], [5.779, 8.267, 18.018], [3.208, 6.323, 16.555], [1.436, 1.42, 16.125], [3.757, 9.062, 17.011], [2.253, 6.867, 20.802], [4.14, 10.338, 23.396], [2.178, 8.244, 19.053], [9.393, 6.5, 22.902], [0.604, 4.006, 19.583], [7.642, 10.34, 23.399], [5.892, 3.974, 23.101], [7.642, 1.206, 24.873], [2.391, 2.501, 24.497], [0.64, 10.338, 23.397], [9.394, 3.97, 23.097], [7.644, 5.086, 23.378], [0.644, 1.204, 24.873], [4.139, 8.89, 24.917], [9.307, 1.369, 20.737], [4.142, 1.204, 24.872], [3.418, 3.62, 15.156], [7.572, 5.324, 21.199], [9.507, 5.334, 19.333], [0.465, 2.566, 21.002], [5.892, 9.228, 23.109], [7.644, 3.649, 24.911], [5.891, 1.256, 22.914], [5.89, 7.746, 24.487], [9.352, 2.544, 15.456], [9.222, 6.75, 20.754], [6.499, 0.052, 16.229], [4.14, 5.086, 23.38], [2.39, 9.224, 23.106], [0.654, 0.01, 21.232], [9.392, 1.25, 22.916], [9.64, 2.766, 18.767], [7.639, 6.451, 24.851], [2.562, 3.088, 19.83], [2.253, 1.36, 20.821], [0.823, 5.317, 21.199], [5.516, 2.876, 19.695], [4.14, 3.647, 24.913], [8.09, 3.969, 15.599], [3.864, 7.418, 18.31], [5.987, 6.736, 20.816], [8.684, 8.058, 16.185], [0.218, 5.109, 13.476], [9.433, 0.184, 19.138], [0.521, 9.707, 17.299], [1.162, 4.495, 14.959], [2.585, 4.674, 16.479], [7.572, 7.841, 20.688], [0.422, 6.566, 16.666], [7.592, 4.044, 19.074], [4.217, 7.698, 20.38], [9.528, 7.862, 18.86], [9.355, 6.928, 17.246], [1.927, 2.332, 14.245], [4.243, 0.955, 17.442], [9.808, 4.166, 12.065], [3.975, 3.932, 17.461], [9.834, 1.224, 17.154], [6.251, 0.217, 19.019], [6.994, 3.066, 17.017], [5.613, 5.712, 19.06], [6.366, 3.844, 14.397], [9.21, 5.337, 14.381], [5.537, 10.017, 17.559], [1.312, 4.071, 17.548], [5.109, 2.459, 16.089], [0.693, 6.636, 12.992]]}, "structure_after_r2SCAN": {"cell_angstrom": [10.5, 10.5, 30.0], "elements": "O Si O Si O O Si Si O Si O Si O O O O Si O O O O Si Si O O O Si O O O O O Si O O O O Si O O O O Si O O Si Si Si O O O Si O O Si O O O O O O Si Si O O O O O Si Si Si Si O Hf O O Hf O O O Hf Hf O O O Hf O Hf O Hf O O Hf O O O O Hf O O O O O Hf Hf O O Hf Hf O O Hf Hf O Hf O O Hf O O O O O O O O Hf O Hf O Hf O O O O O O Hf O O O Hf Hf Hf O Mo O O O Mo O O Y O O Mo Y O O O Y O O O O O Mo O Y O", "tags": "00111000011111000101011110011001010101110110101111110011011000000000001111222222211212111121222212111111212122222222212111122221112212121111211111111111111111111111111111", "positions_angstrom": [[10.264, 2.8, 5.357], [2.263, 7.018, 6.902], [4.582, 5.015, 12.711], [6.838, 1.876, 11.676], [3.806, 8.237, 10.531], [3.798, 2.827, 8.146], [10.419, 5.594, 7.397], [8.931, 3.667, 5.866], [3.517, 6.931, 5.898], [5.033, 8.638, 11.49], [4.344, 1.043, 9.933], [3.522, 2.41, 9.662], [7.26, 5.449, 12.448], [5.98, 9.598, 10.631], [2.628, 7.058, 8.482], [5.298, 7.05, 7.722], [6.586, 6.3, 8.314], [8.357, 1.938, 12.245], [7.691, 7.498, 8.38], [8.616, 6.853, 10.669], [1.378, 5.684, 6.718], [9.638, 2.691, 11.584], [4.341, 0.486, 13.103], [9.434, 2.529, 9.965], [0.927, 10.287, 10.996], [4.754, 1.205, 6.205], [3.985, 2.627, 6.542], [6.898, 1.387, 10.118], [8.369, 5.532, 16.998], [5.816, 10.239, 8.176], [1.142, 0.468, 5.987], [4.408, 9.396, 12.792], [9.658, 3.0, 8.427], [2.901, 1.047, 12.358], [2.437, 2.69, 5.994], [2.078, 4.057, 12.593], [10.167, 6.987, 8.174], [7.122, 6.428, 11.187], [3.872, 3.614, 10.637], [5.781, 1.029, 12.573], [7.506, 3.908, 5.08], [1.176, 7.921, 10.313], [5.77, 0.332, 9.656], [3.308, 9.922, 7.297], [0.467, 1.911, 12.212], [5.055, 7.336, 6.135], [0.551, 9.314, 9.791], [9.037, 7.555, 9.246], [6.402, 5.794, 9.846], [6.233, 3.34, 11.696], [9.466, 9.062, 9.623], [3.304, 4.653, 11.752], [1.452, 8.335, 6.393], [1.031, 9.946, 8.394], [2.621, 7.253, 10.071], [1.998, 1.987, 10.02], [5.306, 8.948, 5.911], [2.774, 5.909, 10.899], [6.072, 7.479, 11.838], [5.923, 6.235, 5.27], [10.247, 4.506, 8.579], [1.723, 9.815, 6.972], [6.281, 4.722, 5.841], [6.855, 5.044, 7.33], [4.933, 3.802, 5.913], [8.547, 2.899, 7.249], [9.44, 5.187, 6.176], [0.447, 2.175, 7.842], [0.943, 2.064, 6.272], [4.836, 10.209, 6.87], [1.623, 1.161, 11.338], [6.088, 4.42, 12.885], [4.239, 5.45, 21.295], [0.504, 9.498, 19.39], [0.721, 6.658, 24.829], [0.716, 9.099, 24.891], [9.471, 2.711, 24.468], [2.467, 6.707, 22.871], [4.217, 6.656, 24.828], [2.468, 1.459, 22.887], [2.467, 7.953, 24.46], [2.412, 10.574, 17.185], [2.761, 5.923, 19.11], [9.467, 9.432, 23.078], [4.032, 1.092, 14.544], [5.97, 2.711, 24.468], [4.196, 0.725, 21.167], [6.155, 1.419, 20.775], [0.566, 8.051, 20.914], [4.254, 4.441, 19.571], [5.965, 6.711, 22.87], [1.956, 0.646, 19.014], [0.72, 5.294, 23.353], [2.468, 4.177, 23.071], [7.719, 9.1, 24.893], [0.718, 3.856, 24.887], [7.756, 0.304, 21.321], [9.468, 7.955, 24.461], [7.812, 2.729, 20.661], [5.882, 8.38, 17.948], [3.329, 6.404, 16.499], [1.55, 1.512, 16.102], [3.865, 9.167, 16.942], [2.345, 7.053, 20.769], [4.218, 10.546, 23.369], [2.278, 8.431, 18.998], [9.471, 6.707, 22.874], [0.694, 4.171, 19.576], [7.719, 10.547, 23.371], [5.97, 4.182, 23.074], [7.72, 1.414, 24.846], [2.469, 2.709, 24.469], [0.718, 10.546, 23.37], [9.472, 4.177, 23.069], [7.722, 5.294, 23.35], [0.722, 1.412, 24.845], [4.216, 9.098, 24.889], [9.383, 1.545, 20.711], [4.22, 1.412, 24.844], [3.521, 3.69, 15.143], [7.65, 5.51, 21.16], [9.594, 5.493, 19.306], [0.544, 2.748, 20.993], [5.969, 9.436, 23.081], [7.722, 3.856, 24.884], [5.969, 1.463, 22.887], [5.968, 7.954, 24.46], [9.422, 2.682, 15.458], [9.308, 6.914, 20.724], [6.551, 0.256, 16.214], [4.218, 5.293, 23.352], [2.467, 9.432, 23.078], [0.732, 0.189, 21.202], [9.469, 1.458, 22.888], [9.73, 2.931, 18.762], [7.716, 6.659, 24.824], [2.646, 3.264, 19.826], [2.324, 1.528, 20.792], [0.91, 5.509, 21.164], [5.589, 3.037, 19.686], [4.218, 3.854, 24.885], [8.145, 4.08, 15.596], [3.956, 7.544, 18.258], [6.075, 6.917, 20.787], [8.799, 8.177, 16.11], [0.293, 5.16, 13.489], [9.506, 0.34, 19.112], [0.584, 9.844, 17.274], [1.235, 4.542, 14.938], [2.717, 4.747, 16.47], [7.664, 8.011, 20.637], [0.518, 6.684, 16.625], [7.675, 4.208, 19.066], [4.309, 7.875, 20.322], [9.618, 8.003, 18.811], [9.457, 7.066, 17.2], [2.042, 2.385, 14.24], [4.301, 1.054, 17.453], [9.902, 4.205, 12.045], [4.081, 4.025, 17.461], [9.977, 1.394, 17.167], [6.29, 0.326, 19.017], [7.049, 3.228, 17.016], [5.688, 5.872, 19.026], [6.447, 3.841, 14.358], [9.263, 5.441, 14.329], [5.616, 10.134, 17.536], [1.423, 4.18, 17.529], [5.214, 2.51, 16.103], [0.838, 6.678, 13.042]]}, "run_times": ["melt and quench of 2 cells with the learned potential PET-MAD, 64 runs (170 atoms): 2,051 to 5,493 s each on 4 vCPUs (AMD EPYC, Intel Xeon).", "r²SCAN relaxation, 128 runs (170 atoms): 131 to 1,350 s each on 16 vCPUs (AMD EPYC, Intel Xeon).", "HSE06 single point, 4 runs (170 atoms): 487 to 845 s each on 16 vCPUs (AMD EPYC, Intel Xeon)."]}